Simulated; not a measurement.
{"formula": "V12SnGe3", "space_group": "Pmmm", "property": "relaxed structure and formation energy", "method": {"name": "r²SCAN", "program": "dft", "known_error": "On magnetic metals in our tests, it missed measured formation enthalpies by 0.08 eV per atom and volumes by 2% on average. Its competing phases and elements may have used any of our builds. Put on one zero, their energies agreed within 0.13 meV per atom in nine of ten, but about one magnetic run in fifty ended in another state."}, "notes": ["A learned potential took the relaxation's first steps, and DFT finished it. No distortion of lower symmetry was looked for, except any that an order of spins or orbitals brings, so the crystal may be unstable against one.", "The values with spin–orbit coupling rest on a further run, with no atom moved and the spins started along c. All the others leave it out.", "The hull is built from a list of measured and predicted phases of these elements, in the same method. Most of those were relaxed by a learned potential and then loosely by DFT, which in a few left the potential's cell as it was.", "In our tests the cohesive energies of 22 transition metals missed by 0.4 eV per atom on average, and a compound carries its elements' errors in proportion.", "The states at the Fermi level are averaged over about 0.1 eV.", "A label such as V1 counts that element's sites, in the structure's order.", "The formation energy is relative to bcc V, grey Sn and diamond Ge.", "Our list of phases has no other structure of this formula, so none was compared.", "r²SCAN puts grey tin, the reference for Sn, about 0.1 eV per atom too far below white tin, the metal (against the real difference in Mehl et al., arXiv:2010.07168). So a metal's formation energy can be about 0.1 eV too high for each Sn atom, as our fit to measured intermetallics also finds, with a wide scatter. That changes its energy above the hull only where elemental Sn is a competing phase."], "caution": "Some of these results are doubtful; see the notes after them.", "structure": {"cell": {"a": 4.779, "b": 4.796, "c": 9.576}, "sites": [["V", "2i", 0.2351, 0, 0], ["V", "2j", 0.2548, 0, 0.5], ["V", "2r", 0, 0.5, 0.1331], ["V", "2r", 0, 0.5, 0.3758], ["V", "4v", 0.5, 0.2458, 0.2588], ["Sn", "1f", 0.5, 0.5, 0], ["Ge", "1h", 0.5, 0.5, 0.5], ["Ge", "2q", 0, 0, 0.2516]], "relaxed_in": "r²SCAN", "before_relaxation": {"source": "a calculated one from the Alexandria database", "space_group": "Pmmm", "cell": {"a": 4.803, "b": 4.832, "c": 9.599}, "sites": [["V", "2i", 0.2373, 0, 0], ["V", "2j", 0.2554, 0, 0.5], ["V", "2r", 0, 0.5, 0.1336], ["V", "2r", 0, 0.5, 0.3752], ["V", "4v", 0.5, 0.2442, 0.259], ["Sn", "1f", 0.5, 0.5, 0], ["Ge", "1h", 0.5, 0.5, 0.5], ["Ge", "2q", 0, 0, 0.2514]]}}, "values": {"formation_energy_eV_per_atom": -0.304, "energy_above_hull_meV_per_atom": 21, "cohesive_energy_eV_per_atom": 4.74, "band_gap_eV": 0.0, "states_at_fermi_level_per_eV_per_atom": 1.23, "unenhanced_sommerfeld_coefficient_mJ_per_K2_per_mol_of_atoms": 2.89, "density_g_per_cm3": 7.17, "volume_Å3_per_atom": 13.72, "magnetic_order": "ferrimagnetic", "kind_of_order_is_decided_in_this_method": false, "net_moment_μB_per_formula_unit": 1.86, "formation_energy_with_spin_orbit_eV_per_atom": -0.304, "band_gap_with_spin_orbit_eV": 0.0, "states_at_fermi_level_with_spin_orbit_per_eV_per_atom": 1.23, "dimensions_of_bonding": 3, "is_polar": false, "nearest_neighbours_Å": {"V–V": 2.25, "V–Ge": 2.61, "V–Sn": 2.71}, "neighbours": {"V1": "10 V (1 at 2.25, 1 at 2.53 and 8 at 2.94 to 3.02 Å), 2 Ge at 2.66 Å and 2 Sn at 2.71 Å", "V2 and V4": "10 V (2 at 2.32 to 2.44 and 8 at 2.85 to 2.94 Å) and 4 Ge at 2.67 to 2.68 Å", "V3": "10 V (1 at 2.32, 1 at 2.55 and 8 at 2.94 Å), 2 Ge at 2.65 Å and 2 Sn at 2.71 Å", "V5": "10 V (2 at 2.36 to 2.44 and 8 at 2.85 to 3.02 Å), 3 Ge (1 at 2.61 and 2 at 2.67 Å) and 1 Sn at 2.76 Å", "Sn": "12 V (8 at 2.71 and 4 at 2.76 Å) [icosahedron]", "Ge1 and Ge2": "12 V at 2.61 to 2.68 Å [distorted icosahedron]"}, "lowest_mixture_of_other_formulas": [{"formula": "V3Ge", "space_group": "Pm-3n", "share_of_atoms": 0.75, "formation_energy_eV_per_atom": -0.384, "structure_is_from": "the Materials Project"}, {"formula": "V3Sn", "space_group": "Pm-3n", "share_of_atoms": 0.25, "formation_energy_eV_per_atom": -0.147, "structure_is_from": "the Materials Project"}], "energy_above_that_mixture_meV_per_atom": 21}, "notes_on_the_results": {"notes": ["The magnetic order is undecided, since the lowest states are too close to rank with confidence. DFT often gives a metal weak moments that the real one lacks, so this one's may not be real."]}, "run_times": {"relaxation_and_ground_state": ["The learned potential PET-OMat, first guess at the structure, which DFT may not use (16 atoms): 7 s on 4 vCPUs (Intel Xeon).", "r²SCAN single point, 2 runs (16 atoms): 13 s (196 k-points, light settings) and 16 s (48 k-points, spin-polarised) on 4 vCPUs (AMD EPYC).", "r²SCAN single point, 15 runs: from 11 s to 67 s (both of those: 16 atoms, 196 k-points, spin-polarised, light settings) on 16 vCPUs, summing to 6.3 min.", "r²SCAN relaxation, 2 runs (16 atoms, 5 steps): 32 s (448 k-points) and 37 s (180 k-points, spin-polarised) on 16 vCPUs (AMD EPYC).", "r²SCAN single point with band energies (16 atoms, 448 k-points, bands at 195 k-points, spin-polarised): 2.0 min on 16 vCPUs (Intel Xeon).", "r²SCAN single point with density of states (16 atoms, 108 k-points, 864-point k-mesh for the density of states, spin-polarised): 46 s on 16 vCPUs (Intel Xeon).", "r²SCAN+SOC single point with density of states (16 atoms, 108 k-points, 864-point k-mesh for the density of states): 2.8 min on 16 vCPUs (AMD EPYC).", "Together these used 3.5 vCPU-hours."]}}